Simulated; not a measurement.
{"formula": "Na3MgRu2O6", "space_group": "P-1", "property": "relaxed structure and formation energy", "method": {"name": "r²SCAN", "program": "dft", "known_error": "On oxides and halides in our tests, it missed measured formation enthalpies by 0.07 eV per atom and volumes by 1% on average. Its competing phases and elements may have used any of our builds. Put on one zero, their energies agreed within 0.13 meV per atom in nine of ten, but about one magnetic run in fifty ended in another state."}, "notes": ["A learned potential took the relaxation's first steps, and DFT finished it. No distortion of lower symmetry was looked for, except any that an order of spins or orbitals brings, so the crystal may be unstable against one.", "The hull is built from a list of measured and predicted phases of these elements, in the same method. Most of those were relaxed by a learned potential and then loosely by DFT, which in a few left the potential's cell as it was.", "In our tests the cohesive energies of 22 transition metals missed by 0.4 eV per atom on average, and a compound carries its elements' errors in proportion.", "A label such as Na1 counts that element's sites, in the structure's order.", "The formation energy is relative to bcc Na, hcp Mg, hcp Ru and O₂ molecules.", "Our list of phases has no other structure of this formula, so none was compared.", "Its gap is called direct or indirect in the zone of the magnetic cell, which is twice as large as the crystal's primitive cell and folds its bands.", "r²SCAN can choose the wrong magnetic order, or give one to a crystal that really has none."], "caution": "Some of these results are doubtful; see the notes after them.", "structure": {"cell": {"a": 5.105, "b": 5.108, "c": 5.618, "alpha": 82.86, "beta": 72, "gamma": 63.98}, "sites": [["Na", "1a", 0, 0, 0], ["Na", "2i", 0.3443, 0.3272, 0.0013], ["Mg", "1f", 0.5, 0, 0.5], ["Ru", "2i", 0.1519, 0.6516, 0.5005], ["O", "2i", 0.0948, 0.3312, 0.7249], ["O", "2i", 0.232, 0.9903, 0.3023], ["O", "2i", 0.4248, 0.666, 0.698]], "relaxed_in": "r²SCAN", "before_relaxation": {"source": "a guess, made by putting other elements into another crystal's structure, and relaxing or resizing it with learned potentials", "space_group": "P-1", "cell": {"a": 5.096, "b": 5.103, "c": 5.624, "alpha": 83.06, "beta": 71.86, "gamma": 64.24}, "sites": [["Na", "1a", 0, 0, 0], ["Na", "2i", 0.3444, 0.3268, 0.0014], ["Mg", "1f", 0.5, 0, 0.5], ["Ru", "2i", 0.1485, 0.6485, 0.5007], ["O", "2i", 0.0976, 0.3269, 0.7289], ["O", "2i", 0.2305, 0.9891, 0.3024], ["O", "2i", 0.4237, 0.6646, 0.6975]]}}, "values": {"formation_energy_eV_per_atom": -1.708, "energy_above_hull_meV_per_atom": 12, "cohesive_energy_eV_per_atom": 4.59, "band_gap_eV": 0.27, "gap_is_direct": false, "least_direct_gap_eV": 0.31, "density_g_per_cm3": 5.19, "volume_Å3_per_atom": 10.43, "magnetic_order": "antiferromagnetic", "kind_of_order_is_decided_in_this_method": true, "net_moment_μB_per_formula_unit": 0.0, "dimensions_of_bonding": 3, "is_polar": false, "nearest_neighbours_Å": {"Ru–O": 2.01, "Mg–O": 2.03, "Na–O": 2.26}, "neighbours": {"Na1 and Na2": "6 O at 2.26 to 2.39 Å [NaO₆ octahedron, angles 76 to 106°]", "Mg": "6 O (4 at 2.03 and 2 at 2.14 Å) [MgO₆ octahedron, angles 86 to 94°]", "Ru": "6 O (2 at 2.01, 2 at 2.06 and 2 at 2.10 Å) and 1 Ru at 2.63 Å [RuO₆ octahedron, angles 80 to 99°]", "O1, O2 and O3": "2 Ru at 2.01 to 2.10 Å, 1 Mg at 2.03 to 2.14 Å and 3 Na at 2.26 to 2.39 Å"}, "shortest_distances_of_other_pairs_Å": {"Na–Na": 2.84, "Mg–Ru": 3.01, "Na–Ru": 3.1, "Na–Mg": 3.16}, "lowest_mixture_of_other_formulas": [{"formula": "Na2RuO3", "space_group": "C2/c", "share_of_atoms": 0.75, "formation_energy_eV_per_atom": -1.533, "structure_is_from": "the Materials Project"}, {"formula": "MgO", "space_group": "Fm-3m", "share_of_atoms": 0.167, "formation_energy_eV_per_atom": -2.973, "structure_is_from": "the Materials Project"}, {"formula": "RuO2", "space_group": "P4_2/mnm", "share_of_atoms": 0.062, "formation_energy_eV_per_atom": -1.193, "structure_is_from": "the Materials Project"}, {"formula": "Ru", "share_of_atoms": 0.021}], "energy_above_that_mixture_meV_per_atom": 12}, "notes_on_the_results": {"notes": ["Through its 6 O, each Na shares edges with 6 Na, 2 Mg and 4 Ru, and corners with 2 Mg and 4 Ru. Through its 6 O, Mg shares edges with 6 Na and 6 Ru, and corners with 6 Na. Through its 6 O, Ru shares edges with 6 Na, 3 Mg and 3 Ru, and corners with 6 Na.", "The relaxed crystal is itself among the listed phases, one built by analogy with a form of Na₃MgRh₂O₆.", "In r²SCAN, a gap as narrow as this crystal's is often half the real one, or less."]}, "run_times": {"relaxation_and_ground_state": ["The learned potential PET-MAD, first guess at the structure, which DFT may not use (12 atoms): 12 s on 4 vCPUs (AMD EPYC).", "r²SCAN single point, 2 runs (12 atoms): 23 s (168 k-points, light settings) and 39 s (80 k-points, spin-polarised) on 4 vCPUs (Intel Xeon).", "r²SCAN single point, 28 runs (spin-polarised): from 8 s (24 atoms, 90 k-points, light settings) to 95 s (48 atoms, 48 k-points, light settings) on 16 vCPUs, summing to 12 min.", "r²SCAN relaxation, 2 runs (spin-polarised): 63 s (12 atoms, 336 k-points, 10 steps) and 2.3 min (24 atoms, 80 k-points, 11 steps) on 16 vCPUs (Intel Xeon).", "r²SCAN single point with band energies, 3 runs (24 atoms, 168 k-points, spin-polarised): from 39 s (bands at 15 k-points) to 2.0 min (bands at 276 k-points) on 16 vCPUs (Intel Xeon), summing to 3.4 min.", "Together these used 5.0 vCPU-hours."]}}